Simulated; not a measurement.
{"formula": "Ba3Co(CN)3", "space_group": "P6_3/m", "property": "lattice thermal conductivity", "of": {"temperature_K": 600}, "method": {"name": "the phonons' Boltzmann equation with three-phonon, four-phonon and isotope scattering, and wave-like tunnelling between branches, on forces from r²SCAN", "program": "The DFT code, phono3py 4.13 and FourPhonon 1.3, with our own scripts for the force constants", "known_error": "In our tests near 300 K, some in PBEsol, crystals that were too anharmonic for this method or had imaginary modes came out at 0.3 to 4 times the measured value."}, "notes": ["The crystal is taken as perfectly ordered, and any mixing of its elements on one kind of site, as in a solid solution, would usually lower the conductivity, and greatly if their masses differ widely.", "Wavevectors q are in the reciprocal axes of the conventional cell."], "caution": "Some of these results are doubtful; see the notes after them.", "values": {"conductivity_W_per_m_K": null}, "structure": {"cell": {"a": 9.069, "c": 5.775}, "sites": [["Ba", "6h", 0.3775, 0.0691, 0.25], ["Co", "2c", "1/3", "2/3", 0.25], ["C", "6h", 0.156, 0.6941, 0.25], ["N", "6h", 0.0317, 0.7155, 0.25]], "relaxed_in": "r²SCAN", "starting_structure": "a calculated one from the Materials Project"}, "ground_state": {"method": "r²SCAN", "program": "dft", "energy_above_hull_meV_per_atom": 0, "magnetic_order": "none"}, "notes_on_the_results": {"notes": ["The conductivity isn't settled, since the calculation gives its phonons a mean width of 9.7% of their frequencies, which is too wide for the method, whose limit is 8%. That width may be the method's error, since the crystal has stiff bonds, with phonons up to 1751 cm⁻¹, and where such bonds swing, as in a molecular ion, this method can overstate four-phonon scattering. Without four-phonon scattering, whose calculated rates are unsure once they are so high, the mean width would be 2.4%. The fitted force constants give no imaginary phonon.", "The solution itself came to 1.39 W/(m K), as a mean over directions. That and the figures below may be far off, and count as no values. In our tests, crystals that were too anharmonic mostly came out at 0.4 to 0.9 times their measured conductivities, but CuI at 4 times. The force constants were fitted to the forces in 70 randomly displaced supercells, with Born charges found by perturbation theory with r²SCAN.", "By direction, the solution came to 1.15 W/(m K) in the plane of a and b, and 1.88 along c.", "The heat capacity is 1.78 MJ/(m³ K). In displacements as large as classical thermal motion's, the cubic forces are 25% of the harmonic ones. The strongest bonds set that figure, which says little of a loosely held atom. Over all the modes, most of which carry little heat, the phonons' widths are on average 9.7% of their frequencies, and would be 2.4% without four-phonon scattering. Four-phonon collisions make 24% of the scattering of those that carry the heat.", "Half of the heat is carried by phonons below 37 cm⁻¹, and nine tenths below 91, in a spectrum that reaches 1751 and whose widest gap runs from 617 to 1658. Half is carried by free paths of over 23 nm, in modes that hold 0.55% of the heat capacity. Half is carried by phonons that are faster than 1.9 km/s, and half by those that live longer than 8.1 ps. These medians follow whichever modes still carry the heat, so more scattering can raise them.", "By frequency, in steps of 20 cm⁻¹ from zero, the shares of the heat are 21, 38, 19, 6, 10 and 3%, with 4% above 120. By branch, counted from the lowest at each wavevector, the first 6 carry 31, 23, 19, 2, 2 and 2%, and the other 54 together 19%.", "These are the 8 modes with the largest shares of the heat on this mesh of 441 wavevectors, each with its number of equivalent wavevectors, its frequency, speed and lifetime, and their joint share: branch 3 at q = (1/7, 0, 1/9), ×12, 37 cm⁻¹, 4.2 km/s, 13 ps, 9.0%; branch 1 at q = (1/7, 0, 0), ×6, 11 cm⁻¹, 1.9 km/s, 110 ps, 8.0%; branch 3 at q = (1/7, 0, 0), ×6, 28 cm⁻¹, 4.3 km/s, 9.2 ps, 3.5%; branch 1 at q = (0, 0, 1/9), ×2, 12 cm⁻¹, 1.9 km/s, 95 ps, 3.0%; branch 2 at q = (0, 0, 1/9), ×2, 12 cm⁻¹, 1.9 km/s, 95 ps, 3.0%; branch 2 at q = (1/7, 0, 1/9), ×12, 27 cm⁻¹, 3.0 km/s, 8.1 ps, 2.8%; branch 3 at q = (0, 0, 1/9), ×2, 33 cm⁻¹, 5.0 km/s, 14 ps, 2.7%; branch 1 at q = (1/7, 1/7, 0), ×6, 20 cm⁻¹, 1.9 km/s, 44 ps, 2.6%. The modes nearest Γ also stand for the longer waves that the mesh misses, so their shares, and those of the lowest frequencies, depend on the mesh. The four-phonon rates are sampled at random, so the lifetime and share of a mode that is scattered mostly that way can be far off.", "It would be 36% higher without four-phonon scattering, the same with one isotope of each element, and the same by relaxation times. Tunnelling between modes gives 20% of it, or 0.27 W/(m K), which is left out of the shares of the heat above. Our own correction for the longest sound waves, which phono3py's mesh samples poorly, gives 12% of the conductivity. In grains of 100 nm, whose walls scatter every phonon, it is 1.09 W/(m K), or 78% as much. That includes 0.27 W/(m K) of tunnelling, which was calculated again with the walls' scattering added to the modes' widths. Of the heat in those grains, tunnelling aside, half is carried below 42 cm⁻¹ and nine tenths below 96, and the lowest three branches carry 65%. With tunnelling, the conductivity within such a grain is 0.90 W/(m K) along a, 0.90 along b and 1.47 along c. Tunnelling isn't calculated again for the mean values without four-phonon scattering and with one isotope of each element, but is held at 0.27 W/(m K).", "By the fitted force constants, the lowest optical mode at Γ is 61 cm⁻¹, moving the atoms mostly perpendicular to c, with 99% of its kinetic energy on Ba; and the lowest mode of the waves that double the cell, at M, is 35 cm⁻¹, moving the atoms mostly perpendicular to c, with 85% of its kinetic energy on Ba. Under 40 cm⁻¹ the fit can be off by tens of cm⁻¹, and can hide a weak instability. A mode can be low because its atoms are heavy, so these shares needn't show which atom is held most loosely.", "At 600 K its phonons are strongly damped. Heat then also shifts their frequencies, which is left out, and can change the value by a third or more. The widths and the four-phonon share may be too high, and the conductivity too low, since the crystal has stiff bonds, with phonons up to 1751 cm⁻¹, and where such bonds swing, as in a molecular ion, this method can overstate four-phonon scattering.", "A separate calculation of its harmonic spectrum, by frozen waves, found no imaginary mode at its own wavevectors.", "The remaining notes are on the crystal's structure and ground state.", "At its size, the gap in r²SCAN is typically 20 to 40% too narrow, by our tests, and can be under half the real one."]}, "run_times": {"this_property": ["Drawing of randomly displaced supercells: 2 s on 4 vCPUs (AMD EPYC).", "r²SCAN single point, 40 runs: from 19 s (80 atoms, 4 k-points) to 11 min (100 atoms, 9 k-points) on 4 vCPUs, summing to 61 min.", "r²SCAN single point, 32 runs: from 9 s (80 atoms, 3 k-points) to 76 s (100 atoms, 4 k-points) on 16 vCPUs, summing to 14 min.", "r²SCAN single point, 2 runs: 3 s (80 atoms, 2×2×2 k-mesh) and 3 s (100 atoms, 6 k-points) on one H100 GPU.", "r²SCAN DFPT permittivity and Born charges with their ground state (20 atoms, 96 k-points, further k-points of its own for the field's response): 2.2 min on 4 vCPUs (Intel Xeon 6975P-C).", "phono3py and FourPhonon, phonon Boltzmann transport with three-phonon scattering and randomly sampled four-phonon processes, after a fit of force constants to given forces (20 atoms, 441 three-phonon q-points): 6.5 min on 16 vCPUs (Intel Xeon).", "Together these used 9.5 vCPU-hours and 6 s of an H100."]}}